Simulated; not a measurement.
{"formula": "Ti6CoAs2", "space_group": "P-62m", "property": "relaxed structure and formation energy", "method": {"name": "r²SCAN", "program": "dft", "known_error": "On magnetic metals in our tests, it missed measured formation enthalpies by 0.08 eV per atom and volumes by 2% on average. Its competing phases and elements may have used any of our builds. Put on one zero, their energies agreed within 0.13 meV per atom in nine of ten, but about one magnetic run in fifty ended in another state."}, "notes": ["A learned potential took the relaxation's first steps, and DFT finished it. No distortion of lower symmetry was looked for, except any that an order of spins or orbitals brings, so the crystal may be unstable against one.", "The hull is built from a list of measured and predicted phases of these elements, in the same method. Most of those were relaxed by a learned potential and then loosely by DFT, which in a few left the potential's cell as it was.", "In our tests the cohesive energies of 22 transition metals missed by 0.4 eV per atom on average, and a compound carries its elements' errors in proportion.", "The states at the Fermi level are averaged over about 0.1 eV.", "A label such as Ti1 counts that element's sites, in the structure's order.", "The formation energy is relative to ω-Ti (lower in r²SCAN than its usual form), ferromagnetic fcc Co (lower in r²SCAN than its usual form) and black As (not its usual form).", "Our list of phases has no other structure of this formula, so none was compared.", "r²SCAN puts the magnetic metals Cr, Fe and Co too low in energy beside many of their compounds, so one that has been made can seem unstable, most of all where that element is among its competing phases. In our tests, the formation energies of CoSb, Co₂P, Zr₂Co, HfCo₂, FeGe, FeSi and Cr₃Si lay about 0.1 to 0.2 eV per atom above measured ones, but those of Pt's alloys with Cr or Fe (CrPt₃, FePt, FePt₃ and Fe₃Pt) lay about as far below."], "caution": "Some of these results are doubtful; see the notes after them.", "values": {"formation_energy_eV_per_atom": -0.718, "energy_above_hull_meV_per_atom": 13, "cohesive_energy_eV_per_atom": 5.0, "band_gap_eV": 0.0, "states_at_fermi_level_per_eV_per_atom": 0.58, "unenhanced_sommerfeld_coefficient_mJ_per_K2_per_mol_of_atoms": 1.36, "density_g_per_cm3": 5.91, "volume_Å3_per_atom": 15.47, "magnetic_order": "antiferromagnetic", "kind_of_order_is_decided_in_this_method": true, "net_moment_μB_per_formula_unit": 0.0, "dimensions_of_bonding": 3, "is_polar": false, "nearest_neighbours_Å": {"Ti–Co": 2.39, "Ti–As": 2.67}, "neighbours": {"Ti1": "4 As at 2.68 Å, 1 Co at 2.84 Å and 8 Ti (2 at 2.91, 4 at 2.99 and 2 at 3.32 Å)", "Ti2": "2 Co at 2.39 Å (88° apart), 2 As at 2.67 Å and 10 Ti (2 at 2.91, 6 at 2.99 and 2 at 3.32 Å)", "Co": "9 Ti (6 at 2.39 and 3 at 2.84 Å)", "As": "9 Ti (3 at 2.67 and 6 at 2.68 Å)"}, "shortest_distances_of_other_pairs_Å": {"Co–Co": 3.32}, "lowest_mixture_of_other_formulas": [{"formula": "Ti3As", "space_group": "P4_2/n", "share_of_atoms": 0.444, "formation_energy_eV_per_atom": -0.739, "structure_is_from": "the Materials Project"}, {"formula": "Ti2As", "space_group": "Pnma", "share_of_atoms": 0.333, "formation_energy_eV_per_atom": -0.938, "structure_is_from": "OQMD"}, {"formula": "TiCo", "space_group": "Pm-3m", "share_of_atoms": 0.222, "formation_energy_eV_per_atom": -0.408, "structure_is_from": "the Materials Project"}], "energy_above_that_mixture_meV_per_atom": 13}, "structure": {"cell": {"a": 6.958, "c": 3.322}, "sites": [["Ti", "3f", 0.4089, 0, 0], ["Ti", "3g", 0.752, 0, 0.5], ["Co", "1a", 0, 0, 0], ["As", "2d", "1/3", "2/3", 0.5]], "relaxed_in": "r²SCAN", "before_relaxation": {"source": "a calculated one, made by putting other elements into a structure from the Materials Project or the Crystallography Open Database and relaxing it with the learned potential PET-OMat", "space_group": "P-62m", "cell": {"a": 6.948, "c": 3.38}, "sites": [["Ti", "3f", 0.4121, 0, 0], ["Ti", "3g", 0.7551, 0, 0.5], ["Co", "1a", 0, 0, 0], ["As", "2d", "1/3", "2/3", 0.5]]}}, "notes_on_the_results": {"notes": ["Through its 4 As, Ti1 shares edges with 8 Ti, and corners with 16 Ti (Ti–As–Ti 68 to 142°). Through its 2 As, Ti2 shares edges with 2 Ti, and corners with 12 Ti (Ti–As–Ti 68 to 142°). That count leaves out Co.", "The relaxed crystal is itself among the listed phases, one built by analogy with a form of Zr₆CoAs₂.", "DFT often gives a metal weak moments that the real one lacks, so this one's may not be real."]}, "run_times": {"relaxation_and_ground_state": ["The learned potential PET-OMat, first guess at the structure, which DFT may not use (9 atoms): 13 s on 4 vCPUs (Intel Xeon).", "r²SCAN single point (9 atoms, 112 k-points, spin-polarised): 16 s on 4 vCPUs (AMD EPYC).", "r²SCAN relaxation, 2 runs (9 atoms): 27 s (297 k-points, 5 steps) and 29 s (396 k-points, 6 steps) on 4 vCPUs (AMD EPYC).", "r²SCAN relaxation (18 atoms, 147 k-points, spin-polarised, 5 steps): 67 s on 16 vCPUs (AMD EPYC).", "r²SCAN single point, 5 runs (9 atoms): from 13 s (432 k-points, light settings) to 31 s (432 k-points, spin-polarised, light settings) on 4 vCPUs (AMD EPYC), summing to 2.0 min.", "r²SCAN single point, 4 runs (18 atoms, spin-polarised): from 23 s (6×6×6 k-mesh, light settings) to 89 s (512 k-points) on 16 vCPUs (AMD EPYC), summing to 3.2 min.", "r²SCAN single point with band energies (18 atoms, 512 k-points, bands at 141 k-points, spin-polarised): 2.1 min on 16 vCPUs (AMD EPYC).", "Together these used 1.9 vCPU-hours."]}}